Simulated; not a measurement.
{"formula": "LaPd3", "space_group": "Pm-3m", "property": "relaxed structure and ground state", "method": {"name": "HSEsol", "program": "dft", "in_general": "The crystal is relaxed with density functional theory in a plane-wave PAW code, using HSEsol, a hybrid of PBEsol with a quarter of exact exchange at short range, with spin. DFT starts from a learned potential's guess (PET-MAD or PET-OMat) where that lies near the starting structure, and from the starting structure too where the guess goes far. A few collinear magnetic orders are tried wherever a moment survives, and the relaxation keeps the starting symmetry unless such an order lowers it. All this is at 0 K, for perfectly ordered crystals, without zero-point energy, spin–orbit coupling, a Hubbard U or long-range dispersion forces. Here r²SCAN relaxes each crystal first and searches its magnetic orders. HSEsol then relaxes it again on a coarser k-mesh, and its energy is corrected to the usual mesh by the change that r²SCAN shows between the two. In HSE06, where we tested it, that leaves an error of about 2 meV per atom in an insulator, and up to 20 in a metal. Where both functionals give a crystal no moments and a gap of over 0.15 eV, and r²SCAN shows that the coarser mesh displaces its structure, that is corrected in the same way.", "caveats": ["HSEsol keeps HSE06's screening length, which HSE06's authors chose partly by its agreement with 13 solids' measured band gaps."]}, "notes": ["HSEsol began from r²SCAN's result, and ran on a coarser k-mesh. Its energy is corrected to the usual mesh by the change that r²SCAN shows between the two, which in a metal leaves it uncertain by 5 to 20 meV per atom."], "values": {"volume_Å3_per_atom": 17.87, "density_g_per_cm3": 10.64, "formation_energy_eV_per_atom": -0.975, "band_gap_eV": 0.0, "magnetic_order": "none"}, "structure": {"cell": {"a": 4.15}, "sites": [["La", "1a", 0, 0, 0], ["Pd", "3c", 0, 0.5, 0.5]], "relaxed_in": "HSEsol", "starting_structure": "a measured one from the Crystallography Open Database", "before_relaxation": {"space_group": "Pm-3m", "cell": {"a": 4.228}, "sites": [["La", "1a", 0, 0, 0], ["Pd", "3c", 0, 0.5, 0.5]]}}, "measured": ["Measured at an unlisted temperature: a = 4.228 Å (Croft and Levine, Journal of Applied Physics 53, 2122, 1982; COD 1523422). The relaxed volume is 5.4% smaller."], "notes_on_the_results": {"notes": ["Relaxed LaPd₃: space group Pm-3m, 4 atoms in the primitive cell, 17.87 Å³ per atom, 10.64 g/cm³", "Neighbours: La has 12 Pd at 2.93 Å [cuboctahedron]. Pd has 4 La at 2.93 Å and 8 Pd at 2.93 Å [cuboctahedron].", "Formation energy: −0.975 eV per atom, from double hcp La (space group P6_3/mmc) and fcc Pd (space group Fm-3m, ferromagnetic in the lowest state that our search found in HSEsol, unlike the real metal).", "Magnetism: no moments. No lower state with moments came from a search in r²SCAN, or from a start with high spins in HSEsol.", "r²SCAN had relaxed the crystal to 18.54 Å³ per atom.", "Band gap (HSEsol): none, so it is a metal."]}, "run_times": {"this_calculation": ["r²SCAN single point, 6 runs (4 atoms): from 4 s (500 k-points, light settings) to 7 s (3,456 k-points) on 4 vCPUs (AMD EPYC), summing to 29 s.", "r²SCAN relaxation, 2 runs (4 atoms, 4 steps): 5 s (500 k-points) and 11 s (2,916 k-points) on 4 vCPUs (AMD EPYC).", "HSEsol single point, 3 runs (4 atoms, 500 k-points): from 34 s to 66 s (spin-polarised) on 16 vCPUs (AMD EPYC), summing to 2.4 min.", "HSEsol relaxation (4 atoms, 500 k-points, 5 steps): 2.4 min on 16 vCPUs (Intel Xeon).", "Together these used 80 vCPU-minutes."]}}